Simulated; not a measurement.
{"formula": "ZnScGaO4", "space_group": "Imma", "property": "lattice thermal conductivity", "of": {"temperature_K": 300}, "method": {"name": "the phonons' Boltzmann equation with three-phonon, four-phonon and isotope scattering, and wave-like tunnelling between branches, on forces from r²SCAN", "program": "The DFT code, phono3py 4.13 and FourPhonon 1.3, with our own scripts for the force constants", "known_error": "In our test of r²SCAN near 300 K on 44 crystals that are bonded in three dimensions, it lay typically 13% above single crystals' measured values and 50% above polycrystals', and one in ten was off by a factor of 2."}, "notes": ["The conductivity is a mean over directions, for the perfect lattice as it is at 0 K, whether or not that survives to this temperature.", "The force constants were fitted to the forces in 100 randomly displaced supercells, with Born charges found by perturbation theory with r²SCAN.", "The strongest bonds set the cubic forces' share, which says little of a loosely held atom.", "The carriers' medians are weighted by the heat that each mode carries, and that of the free path needn't be the product of the other two. These medians follow whichever modes still carry the heat, so more scattering can raise them.", "Branches are counted from the lowest at each wavevector.", "The phonons' mesh has 630 wavevectors, and a listed mode's share of the heat is that of all its equivalent wavevectors together. The modes nearest Γ also stand for the longer waves that the mesh misses, so their shares, and those of the lowest frequencies, depend on the mesh.", "Tunnelling between branches is in the conductivity, and is left out of the shares of the heat and of the medians.", "The crystal is taken as perfectly ordered, and any mixing of its elements on one kind of site, as in a solid solution, would usually lower the conductivity, and greatly if their masses differ widely.", "An element's sites are numbered in the order in which the structure lists them.", "Wavevectors q are in the reciprocal axes of the conventional cell.", "The remaining notes are on the crystal's structure and ground state.", "The gap in r²SCAN is typically 20 to 30% too narrow, by our tests."], "values": {"conductivity_W_per_m_K": 13, "conductivity_by_axis_W_per_m_K": {"a": 13, "b": 13, "c": 13}, "isotopically_pure_conductivity_W_per_m_K": 13, "conductivity_in_100_nm_grains_W_per_m_K": 6.6, "conductivity_by_axis_within_one_100_nm_grain_W_per_m_K": {"a": 6.5, "b": 7.1, "c": 6.2}, "frequency_below_which_heat_is_carried_in_100_nm_grains_cm-1": {"50%": 91, "90%": 252}, "percent_of_heat_by_the_lowest_three_branches_in_100_nm_grains": 71, "lattice_thermal_diffusivity_mm2_per_s": 4.6, "isochoric_heat_capacity_MJ_per_m3_K": 2.88, "heat_carriers": {"median_free_path_nm": 100, "median_speed_km_per_s": 3.7, "median_lifetime_ps": 23, "percent_of_heat_capacity_that_carries_half_the_heat": 0.41}, "frequency_below_which_heat_is_carried_cm-1": {"50%": 67, "90%": 181}, "percent_of_heat_by_frequency_cm-1": {"0 to 50": 33, "50 to 75": 27, "75 to 100": 19, "100 to 125": 8, "125 to 150": 2, "150 to 175": 1, "175 to 200": 2, "200 to 225": 2, "225 to 250": 2, "over 250": 5}, "percent_of_heat_by_branch": {"1": 26, "2": 39, "3": 21, "4": 1, "5": 1, "6": 1, "7 to 42": 12}, "modes_that_carry_the_most_heat": [{"branch": 2, "at": "q = (1/9, 0, 0)", "equivalent_wavevectors": 2, "frequency_cm-1": 27, "speed_km_per_s": 4.3, "lifetime_ps": 250, "percent_of_heat": 4.4}, {"branch": 2, "at": "q = (0, 1/7, 0)", "equivalent_wavevectors": 2, "frequency_cm-1": 34, "speed_km_per_s": 4.3, "lifetime_ps": 150, "percent_of_heat": 3.6}, {"branch": 3, "at": "q = (1/9, 0, 1/5)", "equivalent_wavevectors": 4, "frequency_cm-1": 74, "speed_km_per_s": 7.1, "lifetime_ps": 33, "percent_of_heat": 3.4}, {"branch": 3, "at": "q = (1/9, 0, 0)", "equivalent_wavevectors": 2, "frequency_cm-1": 46, "speed_km_per_s": 7.3, "lifetime_ps": 60, "percent_of_heat": 3.1}, {"branch": 2, "at": "q = (0, 0, 1/5)", "equivalent_wavevectors": 2, "frequency_cm-1": 33, "speed_km_per_s": 4.1, "lifetime_ps": 130, "percent_of_heat": 3.0}, {"branch": 1, "at": "q = (0, 0, 1/5)", "equivalent_wavevectors": 2, "frequency_cm-1": 33, "speed_km_per_s": 4.0, "lifetime_ps": 140, "percent_of_heat": 3.0}, {"branch": 2, "at": "q = (1/9, 1/7, 0)", "equivalent_wavevectors": 4, "frequency_cm-1": 42, "speed_km_per_s": 4.0, "lifetime_ps": 84, "percent_of_heat": 2.9}, {"branch": 2, "at": "q = (1/9, 1/7, 1/5)", "equivalent_wavevectors": 8, "frequency_cm-1": 54, "speed_km_per_s": 4.1, "lifetime_ps": 44, "percent_of_heat": 2.8}], "heat_capacity_weighted_anharmonic_linewidth_percent_of_frequency": 2.2, "cubic_forces_at_classical_thermal_displacements_percent_of_harmonic": 17, "four_phonon_percent_of_heat_carrying_phonons_scattering": 5, "tunnelling_percent_of_conductivity": 4}, "structure": {"cell": {"a": 5.967, "b": 6.118, "c": 8.51}, "sites": [["Zn", "4e", 0, 0.25, 0.6225], ["Sc", "4a", 0, 0, 0], ["Ga", "4c", 0.25, 0.25, 0.25], ["O", "8h", 0, 0.0276, 0.2472], ["O", "8i", 0.2352, 0.25, 0.0148]], "relaxed_in": "r²SCAN", "starting_structure": "a calculated one from the Alexandria database"}, "ground_state": {"method": "r²SCAN", "program": "dft", "energy_above_hull_meV_per_atom": 54, "magnetic_order": "none"}, "notes_on_the_results": {"notes": ["The conductivity would be 5% higher without four-phonon scattering, and unchanged in the relaxation-time approximation.", "Our own correction for the longest sound waves, which phono3py's mesh samples poorly, gives 17% of the conductivity.", "The grains' walls are taken to scatter every phonon. The conductivity in grains includes 0.51 W/(m K) of tunnelling, which was calculated again with the walls' scattering added to the modes' widths. The values by axis within one grain include tunnelling.", "Tunnelling isn't calculated again for the mean values without four-phonon scattering and with one isotope of each element, but is held at 0.50 W/(m K).", "By the fitted force constants, the lowest optical mode at Γ is 115 cm⁻¹, with 57% of its kinetic energy on Ga and 34% on Sc; and the lowest mode of the waves that double the cell, at q = (1/2, 0, 1/2), is 90 cm⁻¹, with 32% of its kinetic energy on Sc, 25% on Zn, 22% on Ga and 21% on O (11% on O2 and 10% on O1). A mode can be low because its atoms are heavy, so these shares needn't show which atom is held most loosely.", "A separate calculation of its harmonic spectrum, by frozen waves, found no imaginary mode at its own wavevectors."]}, "run_times": {"this_property": ["Drawing of randomly displaced supercells: 2 s on 4 vCPUs (AMD EPYC).", "r²SCAN single point, 78 runs: from 10 s (42 atoms, 4 k-points) to 39 s (70 atoms, 4 k-points) on 4 vCPUs (Intel Xeon), summing to 30 min.", "r²SCAN single point, 26 runs: from 8 s (56 atoms, 2×2×2 k-mesh) to 29 s (70 atoms, 2×2×2 k-mesh) on 16 vCPUs, summing to 6.4 min.", "r²SCAN DFPT permittivity and Born charges with their ground state (14 atoms, 4×4×4 k-mesh, further k-points of its own for the field's response): 18 s on 16 vCPUs (Intel Xeon).", "phono3py and FourPhonon, phonon Boltzmann transport with three-phonon scattering and randomly sampled four-phonon processes, after a fit of force constants to given forces (14 atoms, 630 three-phonon q-points): 6.3 min on 16 vCPUs (AMD EPYC).", "Together these used 5.5 vCPU-hours."]}}